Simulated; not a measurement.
{"formula": "C16H22Ce2O14P4", "space_group": "P-1", "property": "effective masses", "method": {"name": "r²SCAN+rVV10 without spin–orbit coupling or phonons, as the bare bands' conductivity masses, averaged over each edge's carriers at 300 K", "program": "The DFT code and BoltzTraP2 26.3.1"}, "notes": ["A carrier's mass is the harmonic mean over directions.", "The distance to the next band is the least at one k-point, among the states within 0.1 eV of the edge.", "A density-of-states mass is that of one band with both spins which would hold as many carriers.", "The moments are held in their order, which a real crystal may have lost at 300 K. Another order, even of nearly the same energy, can halve or double a heavy mass.", "Values are capped at 50 mₑ. A heavier mass is only rough, and the interpolation's noise can make it far too light.", "Coordinates of k are in the reciprocal axes of the conventional cell.", "The remaining notes are on the crystal's structure and ground state.", "r²SCAN leaves the 4f electron of trivalent Ce at the Fermi level, which can make an insulator a metal. A partly filled 4f shell has several states in r²SCAN, and a calculation can end in one that is up to 0.1 eV per atom above the lowest.", "r²SCAN+rVV10 can choose the wrong magnetic order, or give one to a crystal that really has none."], "caution": "Some of these results are doubtful; see the notes after them.", "structure": {"cell": {"a": 5.622, "b": 9.495, "c": 11.543, "alpha": 73.69, "beta": 80.5, "gamma": 78.71}, "sites": [["Ce", "2i", 0.1463, 0.1854, 0.4884], ["H", "2i", 0.0976, 0.6865, 0.2016], ["H", "2i", 0.1571, 0.721, 0.8522], ["H", "2i", 0.1989, 0.2351, 0.8366], ["H", "2i", 0.2158, 0.0357, 0.1577], ["H", "2i", 0.33, 0.4748, 0.1256], ["H", "2i", 0.3342, 0.6905, 0.3662], ["H", "2i", 0.3566, 0.8545, 0.3604], ["H", "2i", 0.3919, 0.3394, 0.9651], ["H", "2i", 0.4282, 0.8857, 0.0185], ["H", "2i", 0.4352, 0.7631, 0.8719], ["H", "2i", 0.4778, 0.5754, 0.6706], ["C", "2i", 0.0341, 0.4209, 0.9107], ["C", "2i", 0.0735, 0.34, 0.8136], ["C", "2i", 0.1196, 0.021, 0.0887], ["C", "2i", 0.1238, 0.9137, 0.9195], ["C", "2i", 0.1855, 0.486, 0.0703], ["C", "2i", 0.2189, 0.409, 0.9815], ["C", "2i", 0.2396, 0.9363, 0.0096], ["C", "2i", 0.2566, 0.8134, 0.8416], ["P", "2i", 0.1949, 0.4491, 0.6699], ["P", "2i", 0.322, 0.8795, 0.6786], ["O", "2i", 0.0398, 0.6003, 0.6407], ["O", "2i", 0.0829, 0.9245, 0.6186], ["O", "2i", 0.2253, 0.3582, 0.5788], ["O", "2i", 0.2394, 0.7866, 0.3713], ["O", "2i", 0.4548, 0.0152, 0.6361], ["O", "2i", 0.4606, 0.4676, 0.6882], ["O", "2i", 0.49, 0.7474, 0.6415]], "relaxed_in": "r²SCAN+rVV10", "starting_structure": "a measured one from the Crystallography Open Database"}, "values": {"electron_mass_mₑ": "over 50", "electron_masses_by_direction_mₑ": {"at 8° from the normal to the bc plane": "over 50", "at 5° from b": "over 50", "at 4° from the normal to the ab plane": "over 50"}, "electron_density_of_states_mass_mₑ": 16, "effective_density_of_conduction_states_at_300_K_per_cm3": 1.6e+21, "conduction_bottom_at": "zone-boundary point k = (0.5, 0, 0.5)", "distance_to_the_next_conduction_band_of_its_spin_eV": 0.04, "distance_to_the_conduction_bottom_of_the_other_spin_eV": 0.4, "hole_mass_mₑ": "over 50", "hole_masses_by_direction_mₑ": {"along a": "over 50", "at 9° from c": "over 50", "at 3° from the normal to the ac plane": "over 50"}, "hole_density_of_states_mass_mₑ": 23, "effective_density_of_valence_states_at_300_K_per_cm3": 2.7e+21, "valence_top_at": "zone-boundary point k = (0.5, 0, 0)", "distance_to_the_next_valence_band_of_its_spin_eV": 0.0, "distance_to_the_valence_top_of_the_other_spin_eV": 2.38}, "ground_state": {"method": "r²SCAN+rVV10", "program": "dft", "energy_above_hull_meV_per_atom": 93, "magnetic_order": "ferromagnetic", "kind_of_order_is_decided_in_this_method": false}, "notes_on_the_results": {"notes": ["Electrons, whose edge lies at the zone-boundary point k = (0.5, 0, 0.5): 250 mₑ at 8° from the normal to the bc plane, 350 at 5° from b and 2700 at 4° from the normal to the ab plane, with a harmonic mean of 410. Their density-of-states mass, that of one band with both spins which would hold as many carriers as all their valleys do, is 15.9 mₑ. At the edge's own wavevector, the next band of its spin lies 0.04 eV higher. Among the states within 0.1 eV of the edge, that vertical distance is no smaller. The other spin's edge lies about 0.40 eV higher.", "The valence band comes within 0.02 eV of its top at the zone-boundary point k = (0.5, 0, 0.5) too.", "Holes, whose edge lies at the zone-boundary point k = (0.5, 0, 0): 840 mₑ along a, 9800 at 9° from c and 39000 at 3° from the normal to the ac plane, with a harmonic mean of 2300. Their band comes within 0.02 eV of that edge at the zone-boundary point k = (0.5, 0, 0.5), where the gap counts as direct. Their density-of-states mass, that of one band with both spins which would hold as many carriers as all their valleys do, is 22.9 mₑ. At the edge's own wavevector, the next band of its spin lies 0.02 eV lower. Among the states within 0.1 eV of the edge, that vertical distance falls to zero. The other spin's edge lies about 2.38 eV lower.", "HSE06 puts the conduction bottom at zone-boundary point k = (0, 0, 0.5), so the electrons' masses may differ from these.", "HSE06 puts the valence top at zone-boundary point k = (0, 0, 0.5), so the holes' masses may differ from these.", "The gap of these bands, 1.15 eV, is well under HSE06's, 3.83, so their edges may be other states than the real ones, or have other shapes.", "The conduction band may be cerium's 4f, which r²SCAN misplaces.", "The remaining notes are on the crystal's structure and ground state.", "The magnetic order is undecided, since the lowest states are too close to rank with confidence.", "Beside the open 4f shell of trivalent Ce, the gap in r²SCAN+rVV10 usually opens at the 4f levels, and one of this size was typically a third of HSE06's in our tests."], "on_the_method": {"known_error": "We have no test on magnets or on bands as narrow as its electrons' and holes', whose masses depend strongly on the functional, and whose real carriers often hop as small polarons."}}, "run_times": {"this_property": ["r²SCAN+rVV10 single point with band energies, 5 runs (58 atoms, 80 k-points, spin-polarised): from 5.3 min (bands at 1 k-point) to 8.4 min (bands at 320 k-points) on 16 vCPUs (AMD EPYC), summing to 35 min.", "BoltzTraP2, band interpolation and Boltzmann transport (58 atoms, 10 bands, 70 irreducible k-points): 4 s on 4 vCPUs (AMD EPYC).", "Together these used 9.3 vCPU-hours."]}}